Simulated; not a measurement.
{"formula": "Mg4NiPtIn2", "space_group": "P-6m2", "property": "relaxed structure and formation energy", "method": {"name": "r²SCAN", "program": "dft", "known_error": "On alloys and other crystals with few anions or none in our tests, it missed measured formation enthalpies by 0.05 eV per atom and volumes by 1.5% on average. Its competing phases and elements may have used any of our builds. Put on one zero, their energies agreed within 0.13 meV per atom in nine of ten, but about one magnetic run in fifty ended in another state."}, "notes": ["A learned potential took the relaxation's first steps, and DFT finished it. No distortion of lower symmetry was looked for, except any that an order of spins or orbitals brings, so the crystal may be unstable against one.", "The values with spin–orbit coupling rest on a further run, with no atom moved. All the others leave it out.", "The hull is built from a list of measured and predicted phases of these elements, in the same method. Most of those were relaxed by a learned potential and then loosely by DFT, which in a few left the potential's cell as it was.", "In our tests the cohesive energies of 22 transition metals missed by 0.4 eV per atom on average, and a compound carries its elements' errors in proportion.", "The states at the Fermi level are averaged over about 0.1 eV.", "A label such as Mg1 counts that element's sites, in the structure's order.", "The formation energy is relative to hcp Mg, ferromagnetic fcc Ni, fcc Pt and tetragonal In.", "Our list of phases has no other structure of this formula, so none was compared."], "values": {"formation_energy_eV_per_atom": -0.386, "energy_above_hull_meV_per_atom": 27, "cohesive_energy_eV_per_atom": 3.13, "band_gap_eV": 0.0, "states_at_fermi_level_per_eV_per_atom": 0.35, "unenhanced_sommerfeld_coefficient_mJ_per_K2_per_mol_of_atoms": 0.83, "density_g_per_cm3": 6.33, "volume_Å3_per_atom": 19.04, "magnetic_order": "none", "formation_energy_with_spin_orbit_eV_per_atom": -0.382, "band_gap_with_spin_orbit_eV": 0.0, "states_at_fermi_level_with_spin_orbit_per_eV_per_atom": 0.36, "dimensions_of_bonding": 3, "is_polar": false, "nearest_neighbours_Å": {"Ni–In": 2.64, "Pt–In": 2.64, "Mg–Ni": 2.74, "Mg–Pt": 2.77}, "neighbours": {"Mg1": "1 Ni at 2.74 Å, 4 Mg (3 at 2.94 and 1 at 2.95 Å), 3 Pt at 3.02 Å and 3 In at 3.02 Å", "Mg2": "1 Pt at 2.77 Å, 4 Mg (1 at 2.88 and 3 at 2.94 Å), 3 Ni at 3.01 Å and 3 In at 3.01 Å", "Ni": "3 In at 2.64 Å and 8 Mg (2 at 2.74 and 6 at 3.01 Å)", "Pt": "3 In at 2.64 Å and 8 Mg (2 at 2.77 and 6 at 3.02 Å)", "In1": "3 Ni at 2.64 Å and 6 Mg at 3.01 Å", "In2": "3 Pt at 2.64 Å and 6 Mg at 3.02 Å"}, "lowest_mixture_of_other_formulas": [{"formula": "MgNiIn", "space_group": "Fddd", "share_of_atoms": 0.375, "formation_energy_eV_per_atom": -0.218, "structure_is_from": "Alexandria"}, {"formula": "Mg2PtIn", "space_group": "P3m1", "share_of_atoms": 0.3, "formation_energy_eV_per_atom": -0.631, "structure_is_from": "our own calculations"}, {"formula": "Mg6PtIn2", "space_group": "P-62m", "share_of_atoms": 0.225, "formation_energy_eV_per_atom": -0.354, "structure_is_from": "Alexandria"}, {"formula": "Mg3Pt", "space_group": "P6_3cm", "share_of_atoms": 0.1, "formation_energy_eV_per_atom": -0.62, "structure_is_from": "the Materials Project"}], "energy_above_that_mixture_meV_per_atom": 27}, "structure": {"cell": {"a": 4.571, "c": 8.419}, "sites": [["Mg", "2g", 0, 0, 0.325], ["Mg", "2h", "1/3", "2/3", 0.171], ["Ni", "1a", 0, 0, 0], ["Pt", "1d", "1/3", "2/3", 0.5], ["In", "1e", "2/3", "1/3", 0], ["In", "1f", "2/3", "1/3", 0.5]], "relaxed_in": "r²SCAN", "before_relaxation": {"source": "a calculated one from the Open Quantum Materials Database", "space_group": "P-6m2", "cell": {"a": 4.613, "c": 8.446}, "sites": [["Mg", "2g", 0, 0, 0.3246], ["Mg", "2h", "1/3", "2/3", 0.1724], ["Ni", "1a", 0, 0, 0], ["Pt", "1d", "1/3", "2/3", 0.5], ["In", "1e", "2/3", "1/3", 0], ["In", "1f", "2/3", "1/3", 0.5]]}}, "notes_on_the_results": {"notes": ["No lower state came from starting with parallel or opposed spins."]}, "run_times": {"relaxation_and_ground_state": ["The learned potential PET-OMat, first guess at the structure, which DFT may not use (8 atoms): 9 s on 4 vCPUs (AMD EPYC).", "r²SCAN single point, 8 runs: from 7 s (8 atoms, 320 k-points, light settings) to 33 s (16 atoms, 192 k-points, spin-polarised, light settings) on 4 vCPUs (AMD EPYC), summing to 2.2 min.", "r²SCAN single point, 2 runs (16 atoms, spin-polarised, light settings): 21 s (160 k-points) and 25 s (256 k-points) on 16 vCPUs (AMD EPYC).", "r²SCAN relaxation (8 atoms, 320 k-points, 5 steps): 19 s on 4 vCPUs (AMD EPYC).", "r²SCAN single point with band energies (8 atoms, 405 k-points, bands at 147 k-points): 29 s on 4 vCPUs (AMD EPYC).", "r²SCAN single point with density of states (8 atoms, 196 k-points, 1,568-point k-mesh for the density of states): 19 s on 4 vCPUs (AMD EPYC).", "r²SCAN+SOC single point with density of states (8 atoms, 196 k-points, 1,568-point k-mesh for the density of states): 21 s on 16 vCPUs (AMD EPYC).", "Together these used 32 vCPU-minutes."]}}